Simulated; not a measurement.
{"formula": "Ba4Ag3Ge20", "space_group": "Pm-3n", "property": "cell", "units": {"volume": "Å³ per atom", "a": "Å"}, "notes": ["A calculated cell leaves out zero-point and thermal expansion, unless its method names them.", "The starting structure is a calculated one from the Materials Project, with 54 atoms in the primitive cell.", "A method without structure_from relaxed the crystal itself. Its time sums all of its runs on this crystal, with any search of magnetic orders. A method with structure_from starts from that ground state, whose runs its time leaves out, and so does one with relaxed_again_from, which then relaxes the crystal by its own method. Runs on elements and free atoms, which many crystals share, are mostly left out too. Machines differ, so like runs' times can differ severalfold. K-points are counted before symmetry."], "calculated": {"the local density approximation": [{"method": "LDA", "program": "our DFT code", "values": {"volume": 22.62, "a": 10.689}, "vCPU_hours": 0.78, "longest_run": "Our DFT code, LDA single point with band energies (54 atoms, 54 k-points, bands at 19 k-points): 41 s on 16 vCPUs (Intel Xeon)"}], "GGAs": [{"method": "AM05", "program": "VASP 6.6.1", "values": {"volume": 23.43, "a": 10.816}}, {"method": "BLYP", "program": "our DFT code", "values": {"volume": 26.57, "a": 11.279}, "vCPU_hours": 0.73, "longest_run": "Our DFT code, BLYP single point with band energies (54 atoms, 32 k-points, bands at 19 k-points): 46 s on 16 vCPUs (AMD EPYC)"}, {"method": "PBE", "program": "our DFT code", "values": {"volume": 24.65, "a": 11}, "vCPU_hours": 0.98, "longest_run": "Our DFT code, PBE single point with band energies (54 atoms, 32 k-points, bands at 19 k-points): 62 s on 16 vCPUs (Intel Xeon)"}, {"method": "PBEsol", "program": "our DFT code", "values": {"volume": 23.36, "a": 10.804}, "vCPU_hours": 0.79, "longest_run": "Our DFT code, PBEsol single point with band energies (54 atoms, 54 k-points, bands at 19 k-points): 47 s on 16 vCPUs (Intel Xeon)"}, {"method": "revPBE", "program": "our DFT code", "values": {"volume": 25.28, "a": 11.093}, "vCPU_hours": 0.96, "longest_run": "Our DFT code, revPBE single point with band energies (54 atoms, 32 k-points, bands at 19 k-points): 51 s on 16 vCPUs (AMD EPYC)"}, {"method": "RPBE", "program": "our DFT code", "values": {"volume": 25.52, "a": 11.129}, "vCPU_hours": 0.79, "longest_run": "Our DFT code, RPBE single point with band energies (54 atoms, 32 k-points, bands at 19 k-points): 42 s on 16 vCPUs (AMD EPYC)"}], "GGAs with dispersion forces": [{"method": "BEEF-vdW", "program": "VASP 6.6.1", "values": {"volume": 25.39, "a": 11.11}}, {"method": "optB86b-vdW", "program": "VASP 6.6.1", "values": {"volume": 23.87, "a": 10.883}}, {"method": "optB88-vdW", "program": "VASP 6.6.1", "values": {"volume": 24.46, "a": 10.972}}, {"method": "PBE+D3", "program": "our DFT code", "values": {"volume": 23.72, "a": 10.86}, "vCPU_hours": 0.84, "longest_run": "Our DFT code, PBE+D3 single point with band energies (54 atoms, 54 k-points, bands at 19 k-points): 46 s on 16 vCPUs (Intel Xeon)"}, {"method": "rev-vdW-DF2", "program": "VASP 6.6.1", "values": {"volume": 24.05, "a": 10.91}}, {"method": "revPBE+D3", "program": "our DFT code", "values": {"volume": 23.51, "a": 10.827}, "vCPU_hours": 0.95, "longest_run": "Our DFT code, revPBE+D3 single point with band energies (54 atoms, 54 k-points, bands at 19 k-points): 48 s on 16 vCPUs (Intel Xeon)"}, {"method": "rVV10", "program": "VASP 6.6.1", "values": {"volume": 25.29, "a": 11.095}}, {"method": "vdW-DF-cx", "program": "VASP 6.6.1", "values": {"volume": 23.51, "a": 10.827}}, {"method": "vdW-DF2", "program": "VASP 6.6.1", "values": {"volume": 27.64, "a": 11.428}}, {"method": "vdW-DF3-opt2", "program": "VASP 6.6.1", "values": {"volume": 23.88, "a": 10.885}}], "meta-GGAs": [{"method": "LAK", "program": "VASP 6.6.1", "values": {"volume": 25.44, "a": 11.117}}, {"method": "MS2", "program": "VASP 6.6.1", "values": {"volume": 23.21, "a": 10.782}}, {"method": "revTPSS", "program": "VASP 6.6.1", "values": {"volume": 23.48, "a": 10.823}}, {"method": "r²SCAN", "program": "our DFT code", "values": {"volume": 23.85, "a": 10.88}, "vCPU_hours": 0.81, "longest_run": "Our DFT code, r²SCAN single point with band energies (54 atoms, 54 k-points, bands at 19 k-points): 61 s on 16 vCPUs (Intel Xeon)"}, {"method": "r²SCAN", "program": "VASP 6.6.1", "values": {"volume": 23.83, "a": 10.876}}, {"method": "r²SCAN+D3", "program": "our DFT code", "values": {"volume": 23.43, "a": 10.816}, "vCPU_hours": 0.91, "longest_run": "Our DFT code, r²SCAN+D3 single point with band energies (54 atoms, 54 k-points, bands at 19 k-points): 58 s on 16 vCPUs (AMD EPYC)"}, {"method": "r²SCAN+D4", "program": "our DFT code", "values": {"volume": 23.96, "a": 10.896}, "vCPU_hours": 0.95, "longest_run": "Our DFT code, r²SCAN+D4 single point (54 atoms, 3×3×3 k-mesh, spin-polarised): 49 s on 16 vCPUs (Intel Xeon)"}, {"method": "r²SCAN+rVV10", "program": "our DFT code", "values": {"volume": 23.5, "a": 10.826}, "vCPU_hours": 0.8, "longest_run": "Our DFT code, r²SCAN+rVV10 single point with band energies (54 atoms, 54 k-points, bands at 19 k-points): 55 s on 16 vCPUs (Intel Xeon)"}, {"method": "SCAN", "program": "VASP 6.6.1", "values": {"volume": 23.53, "a": 10.831}}], "hybrid functionals": [{"method": "B3LYP", "program": "our DFT code", "values": {"volume": 25.41, "a": 11.112}, "vCPU_hours": 13, "longest_run": "Our DFT code, B3LYP relaxation (54 atoms, 4 k-points, 4 steps): 23 min on 32 vCPUs (Intel Xeon)"}, {"method": "HSE06", "program": "our DFT code", "values": {"volume": 23.97, "a": 10.898}, "vCPU_hours": 5.8, "longest_run": "Our DFT code, HSE06 relaxation (54 atoms, 4 k-points, 3 steps): 9.8 min on 32 vCPUs (Intel Xeon)"}, {"method": "HSE06+D3", "program": "our DFT code", "values": {"volume": 22.79, "a": 10.717}, "vCPU_hours": 5.0, "longest_run": "Our DFT code, HSE06+D3 relaxation (54 atoms, 4 k-points, 3 steps): 8.4 min on 32 vCPUs (Intel Xeon)"}, {"method": "HSEsol", "program": "our DFT code", "values": {"volume": 23.13, "a": 10.769}, "vCPU_hours": 4.1, "longest_run": "Our DFT code, HSEsol relaxation (54 atoms, 4 k-points, 3 steps): 6.9 min on 32 vCPUs (AMD EPYC)"}, {"method": "PBE0", "program": "our DFT code", "values": {"volume": 23.89, "a": 10.886}, "vCPU_hours": 6.5, "longest_run": "Our DFT code, PBE0 relaxation (54 atoms, 4 k-points, 4 steps): 11 min on 32 vCPUs (AMD EPYC)"}, {"method": "r²SCAN0", "program": "our DFT code", "values": {"volume": 23.53, "a": 10.83}, "vCPU_hours": 14, "longest_run": "Our DFT code, r²SCAN0 relaxation (54 atoms, 4 k-points, 4 steps): 24 min on 32 vCPUs (Intel Xeon)"}, {"method": "r²SCANh", "program": "our DFT code", "values": {"volume": 23.72, "a": 10.861}, "vCPU_hours": 7.0, "longest_run": "Our DFT code, r²SCANh relaxation (54 atoms, 4 k-points, 3 steps): 12 min on 32 vCPUs (Intel Xeon)"}]}, "without_a_value": [{"methods": ["OFR2 in VASP"], "why": "Our set-up doesn't run it."}]}